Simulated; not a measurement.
{"material": "amorphous P₁O₂.₁₄N₀.₂₄ on 4H-SiC", "family": "amorphous insulators on GaN and silicon carbide", "design": {"channel": "4H-SiC", "host": "P", "guest": null, "share": 0.4, "nitrogen": 0.1}, "what": "one cell of amorphous P₁O₂.₁₄N₀.₂₄", "formula": "N8O73P34", "method": "Quenched from the melt with the learned potential PET-MAD, which also gave the vibrations, and relaxed with its cell in r²SCAN (our DFT code). The gap with vibrations is from one snapshot, so its difference from the gap at rest is noisy. A gap is at Γ. It passes over one filled level for every 20 anions, and up to as many empty ones that are spread over fewer than ten atoms. The optical permittivity is from r²SCAN in VASP.", "check_against_measurements": {"summary": "Barriers for holes were compared with 18 photoemission values from three groups, mostly of simple oxides on GaN. A change of insulator within one group's values was 0.63 eV off, against 1.03 eV for predicting no change, but among the metal oxides alone it was hardly better than predicting no change. Barriers for electrons failed the same check (1.6 eV off, no better than no change), and oxynitrides, the interface's own dipole and the other properties are unchecked.", "properties": {"barrier for holes": {"bar": "missed, with an error in a change of 0.63 eV, where 0.5 was allowed and predicting no change gives 1.03", "least_change_taken_as_resolved": "0.65 eV"}}, "failed": {"barrier for electrons": "an error in a change of 1.63 eV, against a bar of 0.50 and 1.60 for predicting no change"}}, "known_limit": "Against 12 measured cases on GaN and SiC, ten of this method's conduction edges were within about 0.8 eV, as often high as low. MgO's was about 3 eV too low, and that of an oxide of Al and Ti 1.5 eV too high. So a change in the barrier for electrons between insulators was no better than predicting none.", "caveats": ["By our own rule, a cell is partly crystallised if its cations' strongest Bragg peak is over half a perfect crystal's. Glassy ones have 0.15 to 0.4 of it, and some lie between.", "The hybrid's gaps of these glasses can miss those of real films by about 2 eV either way. Silica's is 9.9 eV against a measured 8.9 (Afanas'ev and Stesmans, 2000), and MgO's barriers on GaN are 2.3 eV for holes and 0.1 for electrons, against a measured 1.2 and 2.8 (Supardan and colleagues, 2019)."], "quench_ps": 14.7, "partly_crystallised": false, "density_g_cm3": 1.969, "optical_permittivity_zz": 2.088, "gap_ev": {"r2scan": 5.265, "hse06": 6.337, "dielectric_dependent_pbe0": 9.431, "dielectric_dependent_pbe0_with_vibrations": 8.826}, "cations": {"P": {"anions_around": 3.971, "median_bond_angstrom": 1.584}}, "largest_force_left_ev_angstrom": 0.076, "structure_from_learned_potential": {"lattice_angstrom": [[12.637, 0.0, 0.0], [0.0, 12.637, 0.0], [0.0, 0.0, 12.637]], "sites_fractional": [["P", 0.064, 0.8689, 0.7476], ["O", 0.7915, 0.4199, 0.3009], ["O", 0.9267, 0.5288, 0.4138], ["O", 0.7914, 0.6111, 0.2843], ["O", 0.2727, 0.4467, 0.0009], ["O", 0.7092, 0.5253, 0.9372], ["P", 0.2097, 0.2036, 0.1464], ["P", 0.1781, 0.4325, 0.6009], ["O", 0.3015, 0.5668, 0.8468], ["O", 0.3462, 0.0077, 0.714], ["O", 0.5684, 0.5149, 0.081], ["O", 0.9215, 0.1383, 0.263], ["O", 0.4438, 0.877, 0.5326], ["O", 0.6714, 0.6842, 0.7663], ["O", 0.0903, 0.3809, 0.6513], ["O", 0.0404, 0.4366, 0.0495], ["O", 0.0437, 0.1363, 0.8753], ["O", 0.9308, 0.3107, 0.1675], ["O", 0.7775, 0.0079, 0.701], ["O", 0.6948, 0.7827, 0.2791], ["P", 0.6719, 0.1926, 0.4574], ["P", 0.3414, 0.3717, 0.0764], ["O", 0.1046, 0.0023, 0.0176], ["O", 0.2493, 0.5128, 0.667], ["P", 0.9481, 0.4238, 0.1149], ["P", 0.2067, 0.5166, 0.3892], ["O", 0.1688, 0.1892, 0.0275], ["N", 0.205, 0.679, 0.1823], ["O", 0.8458, 0.3712, 0.8807], ["O", 0.3836, 0.0904, 0.4277], ["O", 0.5286, 0.5997, 0.5583], ["O", 0.0462, 0.7689, 0.6948], ["O", 0.9535, 0.9396, 0.7415], ["O", 0.4959, 0.19, 0.2872], ["P", 0.2957, 0.5668, 0.9709], ["P", 0.4548, 0.5628, 0.1256], ["O", 0.5049, 0.8431, 0.2572], ["O", 0.1011, 0.2171, 0.2111], ["O", 0.7247, 0.625, 0.4962], ["P", 0.3673, 0.3865, 0.4878], ["P", 0.6509, 0.0029, 0.7124], ["O", 0.8813, 0.7828, 0.3407], ["P", 0.871, 0.5148, 0.3157], ["O", 0.0695, 0.7449, 0.3235], ["N", 0.0154, 0.9386, 0.3806], ["O", 0.1549, 0.4589, 0.3049], ["P", 0.9809, 0.1961, 0.1843], ["P", 0.4468, 0.1817, 0.4037], ["O", 0.5483, 0.1978, 0.4792], ["O", 0.2241, 0.6383, 0.3796], ["P", 0.6757, 0.3845, 0.3342], ["P", 0.2778, 0.9272, 0.7587], ["P", 0.1634, 0.9096, 0.9525], ["P", 0.7769, 0.4188, 0.9579], ["O", 0.4361, 0.5372, 0.7113], ["P", 0.6823, 0.7806, 0.7067], ["N", 0.4636, 0.4085, 0.555], ["O", 0.7021, 0.3124, 0.4331], ["P", 0.2033, 0.7317, 0.2936], ["P", 0.802, 0.7306, 0.2633], ["P", 0.073, 0.1194, 0.984], ["O", 0.6237, 0.4609, 0.6736], ["P", 0.6133, 0.1817, 0.2426], ["O", 0.394, 0.4521, 0.157], ["O", 0.5987, 0.4671, 0.3504], ["O", 0.561, 0.7092, 0.4069], ["O", 0.3342, 0.3721, 0.7847], ["O", 0.3874, 0.2931, 0.4077], ["O", 0.189, 0.6259, 0.9893], ["N", 0.6226, 0.7809, 0.5878], ["N", 0.8896, 0.927, 0.544], ["O", 0.289, 0.812, 0.7681], ["O", 0.1518, 0.5065, 0.5021], ["O", 0.9015, 0.8727, 0.0117], ["O", 0.5129, 0.4626, 0.8937], ["O", 0.2638, 0.3514, 0.5488], ["P", 0.5802, 0.8094, 0.3349], ["O", 0.3273, 0.4788, 0.4138], ["O", 0.6513, 0.3036, 0.2408], ["O", 0.4114, 0.2954, 0.0282], ["O", 0.0756, 0.8653, 0.8732], ["O", 0.6286, 0.1255, 0.1451], ["O", 0.245, 0.9693, 0.8854], ["O", 0.6679, 0.3623, 0.9951], ["O", 0.6056, 0.0895, 0.7693], ["O", 0.6102, 0.9844, 0.5935], ["O", 0.6151, 0.8951, 0.4218], ["O", 0.8337, 0.4466, 0.069], ["O", 0.2539, 0.829, 0.3268], ["O", 0.7382, 0.1449, 0.5367], ["O", 0.249, 0.3223, 0.1467], ["O", 0.6769, 0.1375, 0.3436], ["O", 0.6353, 0.8858, 0.7591], ["P", 0.9745, 0.9943, 0.4826], ["P", 0.6196, 0.6679, 0.5131], ["O", 0.9431, 0.502, 0.2148], ["N", 0.0262, 0.7107, 0.0746], ["O", 0.151, 0.9468, 0.7105], ["N", 0.3936, 0.6114, 0.0277], ["P", 0.9453, 0.8013, 0.0903], ["O", 0.8041, 0.8138, 0.6862], ["P", 0.598, 0.4677, 0.9695], ["P", 0.8604, 0.9229, 0.6634], ["P", 0.9953, 0.8397, 0.3134], ["P", 0.1533, 0.7171, 0.0751], ["N", 0.1995, 0.8261, 0.0321], ["O", 0.9822, 0.1456, 0.0694], ["O", 0.4777, 0.6235, 0.22], ["O", 0.0145, 0.0966, 0.5149], ["P", 0.5572, 0.8863, 0.5369], ["O", 0.2803, 0.1244, 0.1879], ["O", 0.9807, 0.8736, 0.1958], ["P", 0.5225, 0.4907, 0.6294], ["P", 0.334, 0.4831, 0.7581], ["O", 0.838, 0.7439, 0.1494]]}, "structure_after_r2scan": {"lattice_angstrom": [[11.933, 0.159, -0.029], [0.159, 12.607, -0.797], [-0.029, -0.797, 13.132]], "sites_fractional": [["P", 0.0754, 0.8432, 0.7577], ["O", 0.8055, 0.4317, 0.328], ["O", 0.9374, 0.5788, 0.4063], ["O", 0.7711, 0.6161, 0.2879], ["O", 0.2819, 0.4311, 0.9826], ["O", 0.7252, 0.4901, 0.9057], ["P", 0.221, 0.2165, 0.1431], ["P", 0.1613, 0.4615, 0.5758], ["O", 0.2881, 0.5473, 0.8424], ["O", 0.3927, 0.9415, 0.7657], ["O", 0.583, 0.518, 0.0487], ["O", 0.9221, 0.1564, 0.2518], ["O", 0.4192, 0.9174, 0.5505], ["O", 0.6617, 0.7079, 0.7636], ["O", 0.0563, 0.421, 0.6043], ["O", 0.0554, 0.4238, 0.0659], ["O", 0.0574, 0.1015, 0.8796], ["O", 0.9156, 0.3186, 0.1605], ["O", 0.7922, 0.0196, 0.7108], ["O", 0.6607, 0.7856, 0.2954], ["P", 0.6855, 0.1962, 0.4528], ["P", 0.3544, 0.3695, 0.0608], ["O", 0.1039, 0.9907, 0.0273], ["O", 0.2372, 0.5233, 0.6615], ["P", 0.949, 0.4259, 0.1172], ["P", 0.2045, 0.5321, 0.3815], ["O", 0.1837, 0.1724, 0.0295], ["N", 0.1958, 0.6654, 0.1776], ["O", 0.8791, 0.328, 0.8902], ["O", 0.3904, 0.0894, 0.3966], ["O", 0.5077, 0.6156, 0.5651], ["O", 0.0518, 0.742, 0.6983], ["O", 0.9701, 0.9284, 0.7471], ["O", 0.5151, 0.1856, 0.2751], ["P", 0.2905, 0.5516, 0.961], ["P", 0.4672, 0.5695, 0.1027], ["O", 0.4636, 0.8598, 0.2984], ["O", 0.1035, 0.2407, 0.2002], ["O", 0.7083, 0.6443, 0.4967], ["P", 0.3616, 0.3949, 0.4673], ["P", 0.6597, 0.027, 0.7354], ["O", 0.8592, 0.796, 0.3437], ["P", 0.8709, 0.5365, 0.3203], ["O", 0.0546, 0.7444, 0.3188], ["N", 0.0043, 0.948, 0.3857], ["O", 0.1403, 0.4651, 0.3065], ["P", 0.9781, 0.2091, 0.1759], ["P", 0.4531, 0.1816, 0.3819], ["O", 0.5531, 0.2057, 0.4641], ["O", 0.2301, 0.6491, 0.3661], ["P", 0.6885, 0.3819, 0.3461], ["P", 0.304, 0.8745, 0.7943], ["P", 0.16, 0.8844, 0.9671], ["P", 0.7951, 0.3935, 0.9476], ["O", 0.4352, 0.5379, 0.7123], ["P", 0.6735, 0.8013, 0.7126], ["N", 0.4566, 0.4185, 0.5419], ["O", 0.7195, 0.3145, 0.437], ["P", 0.1936, 0.7322, 0.2857], ["P", 0.7745, 0.7348, 0.27], ["P", 0.0802, 0.1028, 0.9871], ["O", 0.6339, 0.4792, 0.6476], ["P", 0.6429, 0.1722, 0.2407], ["O", 0.4093, 0.4618, 0.1349], ["O", 0.5929, 0.4546, 0.3596], ["O", 0.5278, 0.7243, 0.4253], ["O", 0.3276, 0.364, 0.7361], ["O", 0.3845, 0.2925, 0.3891], ["O", 0.1725, 0.6032, 0.9878], ["N", 0.5979, 0.8022, 0.6042], ["N", 0.9057, 0.9207, 0.5555], ["O", 0.3033, 0.7583, 0.7936], ["O", 0.1587, 0.5471, 0.4959], ["O", 0.8762, 0.8567, 0.0272], ["O", 0.5135, 0.4328, 0.8731], ["O", 0.2452, 0.371, 0.5162], ["P", 0.5487, 0.8223, 0.3628], ["O", 0.3304, 0.4841, 0.397], ["O", 0.6824, 0.2936, 0.2487], ["O", 0.4284, 0.284, 0.0165], ["O", 0.0724, 0.8448, 0.8796], ["O", 0.6671, 0.1093, 0.1446], ["O", 0.2612, 0.9273, 0.9139], ["O", 0.6774, 0.3448, 0.9772], ["O", 0.6257, 0.122, 0.7997], ["O", 0.6041, 0.0074, 0.6235], ["O", 0.6025, 0.9059, 0.4505], ["O", 0.8387, 0.4518, 0.0568], ["O", 0.2393, 0.8362, 0.3165], ["O", 0.7469, 0.1498, 0.5315], ["O", 0.2584, 0.3334, 0.132], ["O", 0.6999, 0.1326, 0.3405], ["O", 0.6416, 0.9141, 0.775], ["P", 0.985, 0.9928, 0.5002], ["P", 0.5961, 0.6862, 0.5217], ["O", 0.9342, 0.5116, 0.2152], ["N", 0.002, 0.6926, 0.082], ["O", 0.1805, 0.9071, 0.7372], ["N", 0.3909, 0.6086, 0.0151], ["P", 0.9193, 0.79, 0.1013], ["O", 0.8019, 0.8206, 0.6807], ["P", 0.6065, 0.447, 0.9435], ["P", 0.8717, 0.9224, 0.6695], ["P", 0.9795, 0.8444, 0.3162], ["P", 0.136, 0.6983, 0.0783], ["N", 0.1811, 0.8055, 0.0439], ["O", 0.9818, 0.1487, 0.063], ["O", 0.5, 0.6384, 0.1937], ["O", 0.0359, 0.0897, 0.5469], ["P", 0.5391, 0.9128, 0.5616], ["O", 0.2977, 0.1505, 0.1941], ["O", 0.9613, 0.8699, 0.2045], ["P", 0.5202, 0.5036, 0.6183], ["P", 0.3265, 0.4786, 0.739], ["O", 0.8058, 0.7416, 0.1592]]}, "run_times": ["r²SCAN and HSE06 on the channel's crystal in our DFT code (8 atoms): 8 s on 16 vCPUs (Intel Xeon).", "melt, quench and vibrations of the glass with PET-MAD, 6 runs (115 atoms): 1,892 to 2,780 s each on 4 vCPUs (AMD EPYC).", "r²SCAN relaxation of the glass in our DFT code, 4 runs (115 atoms): 360 to 850 s each on 16 vCPUs (AMD EPYC, Intel Xeon).", "levels of the glass in our DFT code, once with HSE06 and twice with dielectric-dependent PBE0, 4 runs (115 atoms): 270 to 405 s each on 16 vCPUs (AMD EPYC).", "r²SCAN relaxation of the glass in our DFT code, with no result, 2 runs: 661 to 1,967 s each on 16 vCPUs (AMD EPYC).", "melt and quench of the insulator on the channel with PET-MAD, 10 runs (284 atoms): 868 to 2,137 s each on 16 vCPUs (AMD EPYC, Intel Xeon).", "r²SCAN relaxation of the stack in our DFT code, 10 runs (380 atoms): 439 to 1,037 s each on 16 vCPUs (Intel Xeon)."]}